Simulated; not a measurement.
{"formula": "CsEuS2", "space_group": "P6_3/mmc", "property": "orbital make-up of the electronic states", "method": {"name": "r²SCAN+rVV10, with Löwdin's projections of the states", "program": "our DFT code", "known_error": "In our tests on 61 crystals, our DFT code and VASP agreed within 0.05 eV on a centre and 1 point on a share nine times in ten, but another choice of orbitals often changes a share by 10 to 60% of itself, and typically moves a centre by 0.1 eV, or by 0.3 for an early metal's d and 0.7 for a metal's p."}, "notes": ["Our DFT code projects the states on free atoms' orbitals, made orthogonal by Löwdin's method, and our own script averages over energy, so counts and shares are approximate.", "A shell's centre is the mean energy of the middle 80% of its filled states, over all its element's atoms, and its marks are the means around their 10% and 90% points. Its count includes its share of the bonds, so a formally empty shell has one too.", "Energies are from the Fermi level, and states are counted down to −12 eV, or −17 for Cs 5p, Eu 5d and S 3p. A shell may have gaps between its marks, so its centre is a mean and needn't be a level. Weight in a distant band can pull a mark far out, and the centre too.", "Densities of states are of both spins, and are converged to about 5%, except beside narrow peaks and in dips. Those at the Fermi level are averaged over about 0.1 eV, so beside a steep edge they take in its tail.", "The empty d shell of Cs isn't projected on, though those of Ca, Sr and Ba are. So the other atoms' figures take in part of that weight, and can read up to about a fifth higher than they would beside one of those three.", "The rest of the states lies in shells that aren't named, such as most elements' outer s, or in no orbital, as between the atoms. Most metals' empty p shells aren't projected on, so their neighbours' counts and shares take in part of that weight.", "The d shell of Eu is wide enough to take in part of the neighbours' states, so its weight in the filled states and at the Fermi level can be too high.", "These states are calculated without spin–orbit coupling, which would split Cs 5p and Eu 4f.", "The remaining notes are on the crystal's structure and ground state.", "r²SCAN can make the volume of a compound of divalent Eu 5% too small. It also binds trivalent Eu too weakly, by about 0.6 eV for each Eu atom beyond its usual error, in our test against measurement."], "caution": "The crystal's structure or ground state is in some doubt; see the notes after the results.", "structure": {"cell": {"a": 4.201, "c": 15.834}, "sites": [["Cs", "2c", "1/3", "2/3", 0.25], ["Eu", "2a", 0, 0, 0], ["S", "4f", "1/3", "2/3", 0.5917]], "relaxed_in": "r²SCAN+rVV10", "starting_structure": "a calculated one from the Materials Project"}, "values": {"filled_shells": {"Cs 5p": {"electrons_per_atom": 5.9, "centre_eV": -8.15, "lower_mark_eV": -8.6, "upper_mark_eV": -7.9}, "Eu 5d": {"electrons_per_atom": 1.8, "centre_eV": null, "lower_mark_eV": null, "upper_mark_eV": -1.1}, "Eu 4f": {"electrons_per_atom": 6.4, "centre_eV": -0.99, "lower_mark_eV": -1.5, "upper_mark_eV": -0.5}, "S 3p": {"electrons_per_atom": 4.8, "centre_eV": -1.5, "lower_mark_eV": -2.4, "upper_mark_eV": -0.7}}, "states_at_the_fermi_level_per_eV_per_atom": 0.66, "mean_states_per_eV_per_atom_in_ranges_from_the_fermi_level": {"−1.5 to 0 eV": 1.87, "−0.3 to 0 eV": 0.34, "0 to 0.3 eV": 0.62, "0 to 1.5 eV": 0.16}, "shares_at_the_fermi_level_percent": {"Eu 4f": 66, "S 3p": 31, "Eu 5d": 1, "the rest": 2}, "states_at_the_fermi_level_per_eV_per_atom_of_its_element": {"Eu 5d": 0.032, "Eu 4f": 1.75, "S 3p": 0.41}}, "ground_state": {"method": "r²SCAN+rVV10", "program": "our DFT code", "energy_above_hull_meV_per_atom": 28, "magnetic_order": "ferromagnetic", "kind_of_order_is_decided_in_this_method": false}, "notes_on_the_results": {"notes": ["Part of Eu 5d lies far down, among the s bands, which pull its lower mark down to −11.3 eV, and can pull its centre too, which comes out at −3.46 eV, so neither is given as a value.", "Within 1.5 eV of the Fermi level the density of states, per eV and atom and averaged over about 0.1 eV, is highest (3.36) at −0.80 eV. It stays above half of that from −1.98 to −0.53 eV, which reaches beyond those 1.5 eV. Within 1.5 eV of the Fermi level it is lowest (0.000) at the upper end of that range.", "The remaining notes are on the crystal's structure and ground state.", "Its Eu has a moment of about 6 μB, which marks it as trivalent, or nearly so. The real trivalent ion has no moment in its ground state, since its orbital moment, which is left out here, cancels its spin. r²SCAN+rVV10 also puts its one empty majority-spin 4f level at or just above the Fermi level, which closes any real gap or makes it far too narrow.", "The magnetic order is undecided, since the lowest states are too close to rank with confidence.", "r²SCAN puts europium's filled 4f states too high, which often closes a gap, and then makes its magnetic order unreliable. In that functional the crystal's electrons nearly fill whole bands, so the real one may well be a semiconductor.", "r²SCAN+rVV10 can choose the wrong magnetic order in a metal."]}, "run_times": {"this_property": ["Our DFT code, r²SCAN+rVV10 single point with density of states (8 atoms, 300 k-points, 1,620-point k-mesh for the density of states, spin-polarised): 42 s on 16 vCPUs (AMD EPYC)."]}}